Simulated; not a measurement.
{"formula": "Tl2CeSbS4", "space_group": "Imma", "property": "refractive index and optical absorption", "method": {"name": "r²SCAN+rVV10 by independent particles, moved to HSE06's gap, without excitons, local fields, phonons or spin–orbit coupling", "program": "dft", "known_error": "In our test on PbTe, whose gap spin–orbit coupling nearly closes, this method falsely made it a solar cell of 28% efficiency."}, "notes": ["Spin–orbit coupling, which is left out, splits a partly filled f shell, and may change the gap and this spectrum markedly.", "The onsets share the error of HSE06's gap. We have no test on such magnets, and in our tests on 44 magnetic insulators of 3d metals HSE06 missed the measured gap by 0.7 eV on average.", "The remaining notes are on the crystal's structure and ground state.", "r²SCAN leaves the 4f electron of trivalent Ce at the Fermi level, which can make an insulator a metal. A partly filled 4f shell has several states in r²SCAN, and a calculation can end in one that is up to 0.1 eV per atom above the lowest.", "Beside the open 4f shell of trivalent Ce, Eu or Yb, the gap in r²SCAN+rVV10 usually opens at the 4f levels, and was 4 to 8 times too narrow in our tests on five oxides.", "r²SCAN+rVV10 can choose the wrong magnetic order, or give one to a crystal that really has none."], "caution": "Some of these results are doubtful; see the notes after them.", "structure": {"cell": {"a": 8.529, "b": 8.36, "c": 11.931}, "sites": [["Tl", "4a", 0, 0, 0], ["Tl", "4c", 0.25, 0.25, 0.25], ["Ce", "4d", 0.25, 0.25, 0.75], ["Sb", "4b", 0, 0, 0.5], ["S", "8h", 0, 0.0246, 0.7324], ["S", "8i", 0.2189, 0.25, 0.5112]], "relaxed_in": "r²SCAN+rVV10", "starting_structure": "a calculated one from the Alexandria database"}, "values": {"refractive_index_at_long_wavelengths": 3.33, "electronic_permittivity": 11.1, "refractive_index_at_589_nm": 3.83, "refractive_index_at_589_nm_by_polarisation": {"along a": 3.83, "along b": 3.84, "along c": 3.82}, "birefringence_at_long_wavelengths": 0.201, "birefringence_at_589_nm": 0.023, "abbe_number": null, "onset_of_direct_absorption_at_1_per_μm_eV": 0.85, "onset_above_band_gap_eV": 0.0, "onset_of_direct_absorption_at_10_per_μm_eV": 0.9, "direct_absorption_at_589_nm_per_μm": 5.0, "efficiency_of_an_ideal_solar_cell_0.5_μm_thick_by_direct_absorption_percent": 24.1}, "ground_state": {"method": "r²SCAN+rVV10", "program": "dft", "energy_above_hull_meV_per_atom": 49, "magnetic_order": "antiferromagnetic", "kind_of_order_is_decided_in_this_method": false}, "notes_on_the_results": {"notes": ["Spin–orbit coupling takes much of r²SCAN+rVV10's gap, so this spectrum, which lacks it, may be far from the real one.", "Every transition is moved up by 0.66 eV, which makes the least direct gap 0.85 eV, as in HSE06. That is also its band gap.", "The transition across r²SCAN+rVV10's least direct gap is forbidden or nearly so: its Kane energy 2|p|²/m is under 0.01 eV. The first transition at that point whose mean Kane energy is 1 eV or more lies 1.14 eV higher. But absorption is strong just above that gap, so the transition across the least direct gap doesn't describe the edge.", "The polarisations' onsets lie close together: their spread, from where one reaches 1 per μm to where all do, is 0.01 eV.", "Up to 8 eV, the mean ε₂, smoothed by 0.1 eV, has peaks of 4.5 at 1.0 eV, 14 at 3.2 eV and 12 at 5.3 eV.", "Light of 589 nm lies above the direct gap, so the index there is the real part of a complex one, which we haven't tested and which can change fast with the wavelength. The mean index rises by 0.4722 from 656 to 486 nm, for an Abbe number of 6.0, which doesn't count, since the crystal absorbs at or near those wavelengths.", "Sunlight (AM1.5G) offers 52.4 mA/cm² above the band gap of 0.85 eV, of which a film 500 nm thick on a mirror, with no reflection at its front, absorbs 47.0. With only the radiative loss of a perfect absorber with that gap, a film's efficiency would be 24.1%. That is as uncertain as the absorption near the edge.", "The shift exceeds the gap that it corrects, so the strength of the absorption near the edge is uncertain. Where that absorption is strong, the index is uncertain too, even at long wavelengths. In a magnet one shift for all transitions is crude, and those within an ion's own shell, which colour many such crystals, are missing. With Tl, spin–orbit coupling could lower the edge by anything from almost nothing to about 1.2 eV, and no value from this spectrum is corrected for that. If p, d or f levels of Tl and Sb form a band edge, spin–orbit coupling mixes them, which can brighten a weak or forbidden transition, though not one that parity forbids. r²SCAN+rVV10 misplaces the f levels of Ce, so the transitions from or to them are unreliable.", "The remaining notes are on the crystal's structure and ground state.", "The magnetic order is undecided, since the lowest states are too close to rank with confidence."]}, "run_times": {"this_property": ["HSE06 single point with band energies, 3 runs (32 atoms, 15 k-points, spin-polarised): from 33 min (bands at 5 k-points) to 81 min (bands at 9 k-points) on 32 vCPUs (Intel Xeon), summing to 2.5 h.", "PBEsol+U single point, 2 runs (32 atoms, 3 k-points, spin-polarised): 56 s to 2.1 min each on 4 vCPUs (Intel Xeon).", "PBEsol+U search for the lowest filling of the orbitals (32 atoms, 3 k-points, spin-polarised, light settings): 2.9 min on 4 vCPUs (Intel Xeon).", "r²SCAN+rVV10 single point with independent-particle optics (32 atoms, 108 k-points, 200 empty bands, k·p interpolation between the k-points, spin-polarised): 2.1 h on 16 vCPUs (Intel Xeon).", "r²SCAN+rVV10 single point with independent-particle optics (32 atoms, 108 k-points, 1 k-point for the optics, 89 empty bands, spin-polarised): 4.1 min on 32 vCPUs (Intel Xeon).", "Together these used 116 vCPU-hours."]}}